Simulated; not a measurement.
{"formula": "HfZrSi", "space_group": "Ima2", "property": "orbital make-up of the electronic states", "method": {"name": "r²SCAN, with Löwdin's projections of the states", "program": "our DFT code", "known_error": "In our tests on 61 crystals, our DFT code and VASP agreed within 0.05 eV on a centre and 1 point on a share nine times in ten, but another choice of orbitals often changes a share by 10 to 60% of itself, and typically moves a centre by 0.1 eV, or by 0.3 for an early metal's d and 0.7 for a metal's p."}, "notes": ["Our DFT code projects the states on free atoms' orbitals, made orthogonal by Löwdin's method, and our own script averages over energy, so counts and shares are approximate.", "A shell's centre is the mean energy of the middle 80% of its filled states, over all its element's atoms, and its marks are the means around their 10% and 90% points. Its count includes its share of the bonds, so a formally empty shell has one too.", "Energies are from the Fermi level, and states are counted down to −17 eV. A shell may have gaps between its marks, so its centre is a mean and needn't be a level. Weight in a distant band can pull a mark far out, and the centre too.", "Densities of states are of both spins, and are converged to about 5%, except beside narrow peaks and in dips. Those at the Fermi level are averaged over about 0.1 eV, so beside a steep edge they take in its tail.", "The rest of the states lies in shells that aren't named, such as most elements' outer s, or in no orbital, as between the atoms. Most metals' empty p shells aren't projected on, so their neighbours' counts and shares take in part of that weight.", "These states are calculated without spin–orbit coupling, which would split Hf 5d."], "structure": {"cell": {"a": 5.23, "b": 6.597, "c": 6.597}, "sites": [["Hf", "4b", 0.25, 0.1571, 0], ["Zr", "4b", 0.25, 0.6572, 0.1857], ["Si", "4a", 0, 0, 0.342]], "relaxed_in": "r²SCAN", "starting_structure": "a calculated one from the Open Quantum Materials Database"}, "values": {"filled_shells": {"Hf 5d": {"electrons_per_atom": 3.1, "centre_eV": -1.58, "lower_mark_eV": -5.0, "upper_mark_eV": -0.5}, "Zr 4d": {"electrons_per_atom": 3.1, "centre_eV": -1.55, "lower_mark_eV": -4.7, "upper_mark_eV": -0.4}, "Si 3p": {"electrons_per_atom": 3.0, "centre_eV": -3.08, "lower_mark_eV": -6.4, "upper_mark_eV": -1.1}}, "states_at_the_fermi_level_per_eV_per_atom": 0.42, "mean_states_per_eV_per_atom_in_ranges_from_the_fermi_level": {"−1.5 to 0 eV": 1.03, "−0.3 to 0 eV": 0.41, "0 to 0.3 eV": 0.35, "0 to 1.5 eV": 0.48}, "shares_at_the_fermi_level_percent": {"Zr 4d": 42, "Hf 5d": 40, "Si 3p": 7, "the rest": 11}, "states_at_the_fermi_level_per_eV_per_atom_of_its_element": {"Hf 5d": 0.5, "Zr 4d": 0.53, "Si 3p": 0.089}}, "ground_state": {"method": "r²SCAN", "program": "our DFT code", "energy_above_hull_meV_per_atom": 4, "magnetic_order": "none"}, "notes_on_the_results": {"notes": ["Within 1.5 eV of the Fermi level the density of states, per eV and atom and averaged over about 0.1 eV, is highest (1.62) at −0.80 eV. It stays above half of that from −1.58 to −0.38 eV, which reaches beyond those 1.5 eV. Within 1.5 eV of the Fermi level it is lowest (0.26) at +0.30 eV."]}, "run_times": {"this_property": ["Our DFT code, r²SCAN single point with density of states (6 atoms, 9×9×9 k-mesh, 16×16×16 k-mesh for the density of states): 66 s on 16 vCPUs (Intel Xeon)."]}}